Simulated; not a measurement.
{"fragment": "HF", "formula": "HF", "face": "NbSi₂(10-12)", "about": "Part of a network of reactions for the thermal atomic layer deposition of NbSi2 on itself. The slab was cut from the crystal at rev-vdW-DF2's lattice (a = 4.810, c = 6.607 Å), and is 7.6 Å thick, with its lowest 52% of atoms held and Si outermost. In rev-vdW-DF2 it had the lowest surface energy, by only 1 to 3%, of 24 endings of 6 low-index faces that aren't polar, each in its smallest cell, at chemical potentials midway between those of the film's equilibria with its two neighbouring solids. In rev-vdW-DF2's tests of this slab with Cl, CO and an adatom, a finer k-mesh than the energies' moved an energy of adsorption by up to 0.006 eV (0.5%), a wider cell (where the site was the same) by 0.01 eV (1.0%), and more held layers by 0.03 eV (2.5%), where the percentages are of those energies' mean size.", "method": "Plane-wave PAW DFT. rev-vdW-DF2 made the structures and vibrations, from starts that learned potentials proposed, and r²SCAN+rVV10, optB88-vdW and RPBE are single points on those structures. optB88-vdW is close kin to rev-vdW-DF2, so their agreement shows little, and RPBE has no dispersion, so it binds large fragments too weakly. A star marks what is adsorbed. Each fragment is alone in its cell on a clean face, where a film that grows is crowded and rough. Energies are electronic, with no zero-point energy unless they say so. The slab is Nb27Si60, with its lowest 45 atoms held, in a cell of 1.53 nm² by 22.5 Å, with a dipole correction. Its k-mesh is 2×2 shifted for structures and 3×3 shifted for energies, which are extrapolated from a Gaussian smearing of 0.2 eV. Each energy had a search for lower electronic states. rev-vdW-DF2's also tested for a magnet, and the other methods have spin only where it found one. Free molecules and solids were relaxed in rev-vdW-DF2 too, in cells and meshes of their own, and each method has one cutoff for them and the slab. Atoms count as bonded within 1.22 times the sum of their covalent radii plus 0.1 Å, and hollows of different stacking aren't told apart. Wavenumbers are with the slab held still, so by the reduced mass the stretch of a bond to one of its atoms is too low, by up to about half where that atom is much the lighter.", "search": "The learned potential PET-MAD relaxed 32 starts, which were made by docking it at random sites. It then tried 16 changes to the lowest. Another learned potential relaxed 48 more starts. DFT relaxed 5 of the proposed structures.", "known_errors": ["Against 9 binding energies of H, O and small molecules on Ru, Rh and Ir, derived from measurements, the mean absolute error was 0.33 eV (29% of the mean size) in rev-vdW-DF2, 0.49 (43%) in r²SCAN+rVV10, 0.33 (29%) in optB88-vdW and 0.29 (25%) in RPBE. In rev-vdW-DF2, all of them were too strong. RPBE's error is mostly that of NH₃ and two alkanes, which it binds too weakly or not at all. In rev-vdW-DF2, 7 differences between them of over 0.2 eV (0.61 on average) were 25% off, and 100% had the right sign. So rev-vdW-DF2 missed our pass mark (0.2 eV and 25%, with differences under 50% off and 85% right in sign). Trends between faces are barely tested. No measured case had a halogen, a precursor or a large ligand, or was on Mo or a compound.", "A random 75 early fragments were searched again, about three times as hard and from another seed. In rev-vdW-DF2 that found a state over 0.1 eV lower (3% of a mean formation energy) in 6 of them, by at most 0.8 eV. The larger ones among them had had about 50 to 65 starts on PET-MAD, where later ones have 112."], "adsorption_energy_eV": {"reaction": "HF(g) → HF*", "rev-vdW-DF2": -0.21, "r²SCAN+rVV10": -0.24, "optB88-vdW": -0.23, "RPBE": -0.06, "range": "0.18 eV, 97% of their mean size (0.03 eV without RPBE)", "signs": "agree"}, "desorption": {"about": "Whole, by detailed balance with an ideal gas, assuming that every collision sticks with no barrier, on 15 sites a nm². It may react sooner. The adsorbate's atoms vibrate harmonically on a rigid slab, with imaginary modes and those under 50 cm⁻¹ raised to that, which understates the entropy of what is loosely bound.", "°C": [200, 300, 400], "rev-vdW-DF2_zero_point_change_on_adsorbing_eV": 0.03, "free_energy_of_adsorption_at_10_Pa_eV": {"rev-vdW-DF2": [0.72, 0.91, 1.09], "r²SCAN+rVV10": [0.69, 0.88, 1.06], "optB88-vdW": [0.7, 0.89, 1.07], "RPBE": [0.87, 1.06, 1.25]}, "log10_rate_constant_per_s": {"rev-vdW-DF2": [11.9, 12.2, 12.4], "r²SCAN+rVV10": [11.6, 11.9, 12.1], "optB88-vdW": [11.7, 12.0, 12.2], "RPBE": [13.6, 13.5, 13.5], "range": [2.0, 1.6, 1.4], "range_without_RPBE": [0.3, 0.3, 0.3]}}, "in_rev-vdW-DF2": {"bonded": "no bond to the slab", "bonds_to_the_slab_Å": "none, and the nearest contact is 2.52 Å", "own_bonds_Å": {"F1–H2": 0.95}, "bader_charge_e": -0.09, "bader_charges_e": {"F1": -0.73, "H2": 0.64}, "work_function_eV": {"clean": 4.98, "with_it": 5.3}, "largest_move_of_a_slab_atom_Å": 0.06, "wavenumbers_cm-1": "22 46 93 351 384 3528", "poses_and_their_eV_above_it_on_the_structures_mesh": [["no bond to the slab", 0.0], ["no bond to the slab", 0.05]], "structure_Å": "F1 0.00 0.00 2.46; H2 -0.40 -0.53 1.78"}, "run_times": ["a search for a fragment's poses with the learned potential PET-MAD (89 atoms): 125 s on 16 vCPUs (AMD EPYC).", "relaxations with a learned potential, and not DFT (89 atoms): 8 s on one shared H100.", "rev-vdW-DF2 relaxation of a slab, 6 runs (87 to 89 atoms): 33 to 142 s each on 16 vCPUs (AMD EPYC).", "rev-vdW-DF2 single point on a slab, with a search for lower electronic states, 3 runs (87 to 89 atoms): 16 to 177 s each on 16 vCPUs (AMD EPYC).", "r²SCAN+rVV10 single point on a slab, with a search for lower electronic states, 2 runs (87 to 89 atoms): 100 to 126 s each on 16 vCPUs (AMD EPYC).", "optB88-vdW single point on a slab, with a search for lower electronic states, 2 runs (87 to 89 atoms): 33 to 36 s each on 16 vCPUs (AMD EPYC).", "RPBE single point on a slab, with a search for lower electronic states, 2 runs (87 to 89 atoms): 31 to 36 s each on 16 vCPUs (AMD EPYC).", "rev-vdW-DF2 force constants of an adsorbate by finite differences in the DFT code (89 atoms): 124 s on 16 vCPUs (AMD EPYC)."]}